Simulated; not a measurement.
{"formula": "La3NiRh2In2Sn", "space_group": "Amm2", "property": "Bader charges", "method": {"name": "r²SCAN, with Bader's analysis of the density", "program": "our DFT code", "known_error": "In our tests on over 100 crystals, our DFT code's and VASP's mean charges of an element differed by 0.01 e in the median, and by about 0.3 e at most, in perchlorates, where our DFT code's match a calculation with all the electrons."}, "notes": ["A Bader charge is not an oxidation state: in a salt it's usually smaller, and in an alloy it also counts how the atoms share the space.", "Our own script averages the atoms' charges, and gives any maximum of the density on a bond between two like atoms of a non-metal or metalloid to those atoms.", "Electrons between the atoms, as in an electride, count as an atom's unless the density has a maximum there.", "The values leave out spin–orbit coupling."], "values": {"mean_charges_e": {"La": 1.38, "Ni": -0.75, "Rh": -1.32, "In": -0.19, "Sn": -0.37}, "mean_basin_volumes_Å3": {"La": 22.0, "Ni": 17.6, "Rh": 25.0, "In": 23.3, "Sn": 24.5}}, "structure": {"cell": {"a": 4.199, "b": 13.018, "c": 7.489}, "sites": [["La", "2a", 0, 0, 0], ["La", "4d", 0, 0.2066, 0.3725], ["Ni", "2a", 0, 0, 0.5751], ["Rh", "4e", 0.5, 0.1641, 0.0856], ["In", "4e", 0.5, 0.1192, 0.7016], ["Sn", "2b", 0.5, 0, 0.3474]], "relaxed_in": "r²SCAN", "starting_structure": "a calculated one from the Open Quantum Materials Database"}, "ground_state": {"method": "r²SCAN", "program": "our DFT code", "energy_above_hull_meV_per_atom": 4, "magnetic_order": "none"}, "run_times": {"this_property": ["Our DFT code, r²SCAN single point with Bader charges (9 atoms, 480 k-points): 74 s on 4 vCPUs (AMD EPYC)."]}}